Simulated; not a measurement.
{"step": "cyclo[C(C(CH)(CH3))CHCHC(CH3)(O)CHCH]* + O* → cyclo[C(C(CH)(CH3))CCHC(CH3)(O)CHCH]* + OH*", "face": "Ru(10-11)", "about": "Part of a network of reactions for the thermal atomic layer deposition of Ru on itself. The slab was cut from the crystal at rev-vdW-DF2's lattice (a = 2.711, c = 4.276 Å), and is 6.5 Å thick, with its lowest 50% of atoms held. In rev-vdW-DF2 its surface energy is 10% above that of the lowest face that was tried, (0001). In rev-vdW-DF2's tests of this slab with Cl, CO and an adatom, a finer k-mesh than the energies' moved an energy of adsorption by up to 0.02 eV (1.0%), a wider cell (where the site was the same) by 0.008 eV (0.4%), and more held layers by 0.09 eV (4.8%), where the percentages are of those energies' mean size.", "method": "Plane-wave PAW DFT in our DFT code. rev-vdW-DF2 made the structures and vibrations, from starts that learned potentials proposed, and r²SCAN+rVV10, optB88-vdW and RPBE are single points on those structures. optB88-vdW is close kin to rev-vdW-DF2, so their agreement shows little, and RPBE has no dispersion, so it binds large fragments too weakly. A star marks what is adsorbed. Each fragment is alone in its cell on a clean face, where a film that grows is crowded and rough. Energies are electronic, with no zero-point energy unless they say so. The slab is Ru96, with its lowest 48 atoms held, in a cell of 1.59 nm² by 25 Å, with a dipole correction. Its k-mesh is 2×2 shifted for structures and 2×2 shifted for energies, which are extrapolated from a Gaussian smearing of 0.2 eV. Each energy had a search for lower electronic states. rev-vdW-DF2's also tested for a magnet, and the other methods have spin only where it found one. Wavenumbers are with the slab held still, so by the reduced mass the stretch of a bond to one of its atoms is too low, by up to about half where that atom is much the lighter. Reactants and products are each at their lowest found, and apart, from runs that aren't among those timed here. Atoms count as bonded within 1.22 times the sum of their covalent radii plus 0.1 Å, and hollows of different stacking aren't told apart.", "search": "The learned potential PET-MAD began 18 scans and 40 guesses with the bonds half made, and refined the lowest, which it also tried at 24 other places. Another learned potential climbed from 32 copies of the lowest tops. DFT tried 4 of the lowest paths, and a lower one may exist. Moves between sites and conformers are taken to be faster than the step. One calculator jumped between all these structures, which is the likely cause of any warning on its trajectory's energy.", "known_errors": ["Against 15 barriers of small molecules on Ru, Rh, Ir and NiAl, derived from measurements (three are those of functionals that match molecular beams, one of them RPBE), the mean absolute error was 0.41 eV (46% of the mean size) in rev-vdW-DF2, 0.50 (55%) in r²SCAN+rVV10, 0.35 (39%) in optB88-vdW and 0.16 (18%) in RPBE. On average rev-vdW-DF2 put the 7 from the gas 0.56 eV (77%) too low, the 5 splittings on the surface 0.29 eV (31%) too low and the 3 recombinations 0.28 eV (22%) too high. In rev-vdW-DF2, 29 differences between them of over 0.2 eV (0.87 on average) were 58% off, and 86% had the right sign. So rev-vdW-DF2 missed our pass mark (0.2 eV and 25%, with differences under 50% off and 85% right in sign). RPBE met it. Trends between faces are barely tested. No measured case had a halogen, a precursor or a large ligand, or was on Mo or a silicide.", "A random 162 steps were searched again on PET-MAD alone, about three times as hard and from another seed. In rev-vdW-DF2 its top was over 0.1 eV lower (about 14% of a typical barrier) in 24, and that much higher in 11. Only 10 of the lower ones were converged saddles that lead to the products, and those were at most 0.5 eV lower.", "As a test of the program alone, VASP made r²SCAN+rVV10 single points on the same structures for 1099 steps of smaller fragments without spin. Its barriers differed from our DFT code's by a mean 0.004 eV (0.6% of their mean size), and by at most 0.03."], "outcome": "The top is a saddle that was converged on DFT's forces, with a negative curvature along its mode. DFT relaxations from its two sides gave the structures before and after it. Those could stop at 0.05 eV/Å, so either may be a shelf and no true minimum.", "top_above_the_reactants_eV": {"rev-vdW-DF2": 1.63, "r²SCAN+rVV10": 1.71, "optB88-vdW": 1.65, "RPBE": 1.8, "range": "0.17 eV, 10% of their mean size (0.08 eV without RPBE)"}, "reaction_energy_eV": {"rev-vdW-DF2": 0.21, "r²SCAN+rVV10": 0.19, "optB88-vdW": 0.22, "RPBE": 0.21, "range": "0.03 eV, 14% of their mean size (0.03 eV without RPBE)", "signs": "agree"}, "rates": {"about": "By transition-state theory, at kT/h over the highest in free energy of the top and the two sides, with no tunnelling, diffusion or count of equivalent paths. Where two fragments meet, a constant is per site, and is to be multiplied by both coverages. The adsorbate's atoms vibrate harmonically on a rigid slab, with imaginary modes and those under 50 cm⁻¹ raised to that, which understates the entropy of what is loosely bound.", "°C": [200, 300, 400], "forward": {"rev-vdW-DF2_zero_point_change_to_the_top_eV": -0.15, "rev-vdW-DF2_prefactor_over_the_top_at_300_°C_per_s": "1.2e+13", "log10_rate_constant_per_s": {"rev-vdW-DF2": [-2.8, 0.1, 2.1], "r²SCAN+rVV10": [-3.6, -0.6, 1.5], "optB88-vdW": [-2.9, -0.1, 1.9], "RPBE": [-4.5, -1.4, 0.8], "range": [1.7, 1.5, 1.3], "range_without_RPBE": [0.8, 0.7, 0.6]}}, "backward": {"rev-vdW-DF2_zero_point_change_to_the_top_eV": -0.13, "rev-vdW-DF2_prefactor_over_the_top_at_300_°C_per_s": "6.0e+12", "log10_rate_constant_per_s": {"rev-vdW-DF2": [-1.0, 1.4, 3.1], "r²SCAN+rVV10": [-2.0, 0.6, 2.4], "optB88-vdW": [-1.0, 1.4, 3.1], "RPBE": [-2.8, 0.0, 1.9], "range": [1.8, 1.4, 1.2], "range_without_RPBE": [1.0, 0.8, 0.7]}}}, "in_rev-vdW-DF2": {"apart": {"cyclo[C(C(CH)(CH3))CHCHC(CH3)(O)CHCH]*": "C to 3 Ru; C to 1 Ru (×4); C to 2 Ru; O to 2 Ru", "O*": "O to 3 Ru", "cyclo[C(C(CH)(CH3))CCHC(CH3)(O)CHCH]*": "C to 3 Ru; C to 1 Ru (×4); C to 2 Ru (×2); O to 2 Ru", "OH*": "O to 3 Ru"}, "along_the_path": {"before": {"eV_against_the_top_on_the_structures_mesh": -1.23, "parting_C21–H22_Å": 1.09, "forming_H22–O23_Å": 2.05, "bonded": "C to 2 Ru; C to 1 Ru (×6); O to 2 Ru; O to 3 Ru"}, "top": {"eV_against_the_top_on_the_structures_mesh": 0.0, "parting_C21–H22_Å": 1.51, "forming_H22–O23_Å": 1.22, "bonded": "C to 2 Ru (×2); C to 1 Ru (×5); O to 2 Ru; H to 1 Ru; O to 3 Ru"}, "after": {"eV_against_the_top_on_the_structures_mesh": -0.65, "parting_C21–H22_Å": 2.65, "forming_H22–O23_Å": 0.98, "bonded": "C to 2 Ru; C to 1 Ru (×5); O to 2 Ru (×2); C to 3 Ru"}}, "at_the_top": {"bonds_to_the_slab_Å": {"C1–Ru(s)": [2.06, 2.11], "C3–Ru(s)": [2.26], "C8–Ru(s)": [2.1], "C9–Ru(s)": [2.34], "C11–Ru(s)": [2.18], "O18–Ru(s)": [2.08, 2.1], "C19–Ru(s)": [2.17], "C21–Ru(s)": [2.25, 2.29], "H22–Ru(s)": [2.0], "O23–Ru(s)": [2.04, 2.14, 2.29]}, "own_bonds_Å": {"C1–C3": 1.49, "C3–C4": 1.52, "C3–C8": 1.47, "C8–C9": 1.44, "C9–C11": 1.46, "C11–C13": 1.52, "C13–C14": 1.53, "C13–O18": 1.48, "C13–C19": 1.52, "C8–C21": 1.46, "C19–C21": 1.44, "H22–O23": 1.22}, "bader_charge_e": -2.02, "bader_charges_e": {"C1": -0.34, "C3": -0.09, "C4": 0.02, "C8": -0.1, "C9": -0.12, "C11": -0.13, "C13": 0.43, "C14": 0.03, "O18": -0.94, "C19": -0.14, "C21": -0.35, "O23": -0.95}, "work_function_eV": {"clean": 5.2, "with_it": 4.52}, "d_band_centre_of_the_bonded_atoms_when_clean_eV": -1.37, "largest_move_of_a_slab_atom_Å": 0.15, "wavenumbers_cm-1": "1521i 118 136 142 165 185 194 220 236 249 276 293 317 347 357 372 387 419 461 477 488 519 540 546 564 586 638 660 686 725 790 804 826 873 899 926 950 970 1011 1020 1039 1061 1079 1120 1149 1184 1209 1243 1272 1288 1334 1340 1348 1351 1370 1409 1424 1425 1434 2861 2901 2940 2963 2991 2999 3012 3016 3020 3027", "structure_Å": "C1 0.00 0.00 1.43; H2 -0.17 -0.74 2.24; C3 0.56 1.30 1.89; C4 1.78 1.29 2.80; H5 2.22 2.29 2.92; H6 2.56 0.62 2.42; H7 1.47 0.92 3.80; C8 -0.42 2.38 2.05; C9 -0.02 3.76 2.09; H10 0.97 4.01 2.49; C11 -0.98 4.85 1.93; H12 -0.64 5.80 2.37; C13 -2.43 4.54 2.28; C14 -2.71 4.76 3.77; H15 -2.50 5.81 4.04; H16 -2.07 4.10 4.37; H17 -3.77 4.55 3.99; O18 -3.34 5.47 1.57; C19 -2.81 3.14 1.84; H20 -3.82 2.84 2.13; C21 -1.82 2.10 1.69; H22 -2.62 0.83 1.82; O23 -3.44 0.01 1.43; Ru(s) 0.46 -1.19 -0.19; Ru(s) -1.60 0.43 0.14; Ru(s) 0.27 2.61 0.08; Ru(s) -0.70 5.07 -0.22; Ru(s) -2.70 6.79 0.08; Ru(s) -4.51 4.63 0.05; Ru(s) -2.45 2.94 -0.29; Ru(s) -4.20 0.83 -0.28; Ru(s) -3.34 -1.62 0.05"}}, "notes": ["Whatever has over nine atoms other than H is in a wider cell than the rest. Each energy is taken against its own cell's clean slab."], "run_times": ["a search for a fragment's poses with the learned potential PET-MAD (118 atoms): 904 s on 16 vCPUs (AMD EPYC).", "a search for a step's saddles with the learned potential PET-MAD (119 atoms): 1,173 s on 16 vCPUs (Intel Xeon).", "rev-vdW-DF2 search for a saddle and its ends in our DFT code, with the learned potential PET-MAD choosing the steps, 2 runs (119 atoms): 759 to 1,906 s each on 16 vCPUs (AMD EPYC).", "rev-vdW-DF2 relaxation of a slab in our DFT code (96 atoms): 107 s on 16 vCPUs (Intel Xeon).", "rev-vdW-DF2 single point on a slab in our DFT code, with a search for lower electronic states, 3 runs (96 to 119 atoms): 45 to 692 s each on 16 vCPUs (AMD EPYC, Intel Xeon).", "r²SCAN+rVV10 single point on a slab in our DFT code, with a search for lower electronic states, 2 runs (96 to 119 atoms): 375 to 422 s each on 16 vCPUs (Intel Xeon).", "optB88-vdW single point on a slab in our DFT code, with a search for lower electronic states, 2 runs (96 to 119 atoms): 58 to 65 s each on 16 vCPUs (AMD EPYC).", "RPBE single point on a slab in our DFT code, with a search for lower electronic states, 2 runs (96 to 119 atoms): 39 to 201 s each on 16 vCPUs (AMD EPYC, Intel Xeon).", "searches for saddles and their ends with a learned potential, and not DFT (119 atoms): 20 s on one shared H100.", "rev-vdW-DF2 force constants of an adsorbate by finite differences in our DFT code, 4 runs (119 atoms): 1,210 to 2,029 s each on 16 vCPUs (AMD EPYC, Intel Xeon)."]}